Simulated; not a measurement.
{"formula": "BaAgInF6", "space_group": "P312", "property": "effective masses", "method": {"name": "r²SCAN without spin–orbit coupling or phonons, as the bare bands' conductivity masses, averaged over each edge's carriers at 300 K", "program": "The DFT code and BoltzTraP2 26.3.1", "known_error": "We have no test on bands as narrow as its holes', whose masses depend strongly on the functional, and whose real carriers often hop as small polarons, while in our tests the electrons' masses of 12 semiconductors were 8% off HSE06's."}, "notes": ["A carrier's mass is the harmonic mean over directions.", "The distance to the next band is the least at one k-point, among the states within 0.1 eV of the edge.", "Spin–orbit coupling on its heavy atoms can change the masses markedly.", "Values are capped at 50 mₑ. A heavier mass is only rough, and the interpolation's noise can make it far too light.", "Coordinates of k are in the reciprocal axes of the conventional cell.", "The remaining notes are on the crystal's structure and ground state.", "r²SCAN puts Cu's and Ag's filled d levels too high, so such a compound's gap is typically 1 to 2 eV too narrow, and can close."], "values": {"electron_mass_mₑ": 0.59, "electron_masses_by_direction_mₑ": {"in the ab plane": 0.57, "along c": 0.66}, "electron_density_of_states_mass_mₑ": 0.59, "effective_density_of_conduction_states_at_300_K_per_cm3": 1.1e+19, "conduction_bottom_at": "Γ", "distance_to_the_next_conduction_band_eV": 3.65, "hole_mass_mₑ": "over 50", "hole_masses_by_direction_mₑ": {"in the ab plane": "over 50", "along c": "over 50"}, "hole_density_of_states_mass_mₑ": 45, "effective_density_of_valence_states_at_300_K_per_cm3": 7.6e+21, "valence_top_at": "near k = (0.66, −0.32, 0.16)", "distance_to_the_next_valence_band_eV": 0.0}, "structure": {"cell": {"a": 5.957, "c": 5.416}, "sites": [["Ag", "1a", 0, 0, 0], ["Ba", "1d", "1/3", "2/3", 0.5], ["In", "1e", "2/3", "1/3", 0], ["F", "6l", 0.3793, 0.0431, 0.7828]], "relaxed_in": "r²SCAN", "starting_structure": "a calculated one from the Alexandria database"}, "ground_state": {"method": "r²SCAN", "program": "dft", "energy_above_hull_meV_per_atom": 64, "magnetic_order": "none"}, "notes_on_the_results": {"notes": ["Holes, whose edge lies at a point near k = (0.66, −0.32, 0.16): 84 mₑ in the ab plane and 120 along c, with a harmonic mean of 94. Their density-of-states mass, with all bands and valleys, is 45.2 mₑ. At the edge's own wavevector, the next band lies 0.07 eV lower. Among the states within 0.1 eV of the edge, that vertical distance falls to zero."]}, "run_times": {"this_property": ["r²SCAN single point with band energies, 4 runs (9 atoms, 80 k-points): from 9 s (bands at 1 k-point) to 17 s (bands at 62 k-points) on 4 vCPUs (AMD EPYC), summing to 51 s.", "r²SCAN single point with band energies, 2 runs (9 atoms, 80 k-points, bands at 320 k-points): 12 to 19 s each on 16 vCPUs (AMD EPYC).", "BoltzTraP2, band interpolation and Boltzmann transport (9 atoms, 3 bands, 115 irreducible k-points): 3 s on 4 vCPUs (AMD EPYC).", "Together these used 12 vCPU-minutes."]}}